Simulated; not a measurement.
{"formula": "BaSb2O6", "space_group": "P-31m", "property": "electronic permittivity and Born charges", "method": {"name": "HSE06 perturbation theory, with the ions held, on the structure from r²SCAN", "program": "dft", "known_error": "In our tests of HSE06 on 19 crystals without moments, the electronic permittivity was typically 2% from the measured one, and at worst 35% too low."}, "notes": ["The indices and the reflectance, at normal incidence, hold well below the gap and above the vibrations, and the polarisability is by Clausius and Mossotti's relation. A single permittivity is a mean over directions, and the single index and the reflectance follow from the mean electronic permittivity. The principal indices are listed lowest first, and the birefringence is their spread.", "Tensors have x along a and y in the plane of a and b, and a Born tensor is that of the atom at its site's listed position, with a row for each direction of the field.", "The structure's stability wasn't tested in HSE06.", "The values leave out spin–orbit coupling.", "The remaining notes are on the crystal's structure and ground state.", "The gap in r²SCAN is typically 20 to 30% too narrow, by our tests."], "caution": "The crystal's structure or ground state is in some doubt; see the notes after the results.", "structure": {"cell": {"a": 5.323, "c": 5.807}, "sites": [["Ba", "1a", 0, 0, 0], ["Sb", "2d", "1/3", "2/3", 0.5], ["O", "6k", 0.3851, 0, 0.6928]], "relaxed_in": "r²SCAN", "starting_structure": "a measured one from the Crystallography Open Database"}, "values": {"electronic_permittivity": 3.13, "refractive_index": 1.77, "principal_refractive_indices": [1.682, 1.812, 1.812], "birefringence": 0.129, "reflectance_below_the_gap": 0.077, "electronic_polarisability_Å3_per_formula_unit": 14.1, "electronic_permittivity_tensor": [[3.28, 0, 0], [0, 3.28, 0], [0, 0, 2.83]], "born_charges_e": [{"site": "Ba", "mean": 2.82, "tensor": [[2.5, 0, 0], [0, 2.5, 0], [0, 0, 3.46]]}, {"site": "Sb", "mean": 4.31, "tensor": [[4.99, 0, 0], [0, 4.99, 0], [0, 0, 2.94]]}, {"site": "O", "mean": -1.91, "tensor": [[-1.66, 0, 0.41], [0, -2.51, 0], [0.46, 0, -1.56]]}]}, "ground_state": {"method": "r²SCAN", "program": "dft", "energy_above_hull_meV_per_atom": 0, "magnetic_order": "none"}, "notes_on_the_results": {"notes": ["The remaining notes are on the crystal's structure and ground state.", "Learned potentials relaxed some other structures of this formula and put them higher, and DFT didn't calculate them, so one may still be lower."]}, "run_times": {"this_property": ["HSE06 single point (9 atoms, 3×3×3 k-mesh): 12 s on 16 vCPUs (AMD EPYC).", "HSE06 DFPT permittivity and Born charges with their ground state (9 atoms, 3×3×3 k-mesh, 4×4×4 k-mesh for the field's response in a reduced basis, 18-point k-mesh for the exact exchange in that response): 7.1 min on 16 vCPUs (AMD EPYC).", "Together these used 1.9 vCPU-hours."]}}